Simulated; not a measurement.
{"fragment": "CH3CH2I", "formula": "C2H5I", "covered_by": "acac*, 4 in the cell, or 2.5 a nm²", "abbreviations": {"acac": "acetylacetonate, C5H7O2"}, "face": "Ru(0001)", "about": "Part of a network of reactions for the thermal atomic layer deposition of Ru on itself. The slab was cut from the crystal at rev-vdW-DF2's lattice (a = 2.711, c = 4.276 Å), and is 6.4 Å thick, with its lowest 50% of atoms held. In rev-vdW-DF2's tests of this slab with Cl, CO and an adatom, a finer k-mesh than the energies' moved an energy of adsorption by up to 0.01 eV (0.5%), a wider cell (where the site was the same) by 0.01 eV (0.6%), and more held layers by 0.07 eV (3.3%), where the percentages are of those energies' mean size.", "method": "Plane-wave PAW DFT in our DFT code. rev-vdW-DF2 made the structures and vibrations, from starts that learned potentials proposed, and r²SCAN+rVV10, optB88-vdW and RPBE are single points on those structures. optB88-vdW is close kin to rev-vdW-DF2, so their agreement shows little. RPBE has no dispersion, so it binds large fragments too weakly, to the slab and to each other. A star marks what is adsorbed. Energies are electronic, with no zero-point energy unless they say so. PET-MAD ran with D3 dispersion. The slab is Ru100, with its lowest 50 atoms held, in a cell of 1.59 nm² by 25 Å, with a dipole correction. Its k-mesh is 2×2 shifted for structures and 3×3 shifted for energies, which are extrapolated from a Gaussian smearing of 0.2 eV. Each energy had a search for lower electronic states. rev-vdW-DF2's also tested for a magnet, and the other methods have spin only where it found one. In a bond or a structure the slab's atoms are marked (s) and the layer's (l), and z is from the slab's highest atom under the layer alone. Atoms count as bonded within 1.22 times the sum of their covalent radii plus 0.1 Å, and hollows of different stacking aren't told apart. Wavenumbers are with the slab held still, so by the reduced mass the stretch of a bond to one of its atoms is too low, by up to about half where that atom is much the lighter. The layer is held still too, so the stretch of a heavy atom's bond to one of its light atoms can be several times too low. The layer's copies are spectators, and whatever the equation names is added to them. Every structure has that same count, which stay whole on the slab but are arranged anew, and its energy is taken against the layer alone, as its own search arranged it, which needn't be the lowest way. What is added can squeeze the spectators into the rest of a small cell, which can cost more than on a wide face at this coverage. Only a metal atom that is added, bare or in a complex, may bond to spectators, and not if one of its ligands is their like. Any other bond to one counts as another species, and so as another step. Whether such a layer would form, or last at a process's temperature, isn't tested here.", "the_layer_alone_in_rev-vdW-DF2": {"copies_by_their_bonds": {"C to 1 Ru (×2); O to 1 Ru (×2)": 2, "C to 1 Ru (×3); O to 1 Ru; O to 2 Ru": 1, "C to 1 Ru; H to 1 Ru (×2); O to 1 Ru (×2)": 1}}, "known_errors": ["Against 9 binding energies of H, O and small molecules on Ru, Rh and Ir, derived from measurements, the mean absolute error was 0.33 eV (29% of the mean size) in rev-vdW-DF2, 0.49 (43%) in r²SCAN+rVV10, 0.33 (29%) in optB88-vdW and 0.29 (25%) in RPBE. In rev-vdW-DF2, all of them were too strong. RPBE's error is mostly that of NH₃ and two alkanes, which it binds too weakly or not at all. In rev-vdW-DF2, 7 differences between them of over 0.2 eV (0.61 on average) were 25% off, and 100% had the right sign. So rev-vdW-DF2 missed our pass mark (0.2 eV and 25%, with differences under 50% off and 85% right in sign). Trends between faces are barely tested. No measured case had a halogen, a precursor or a large ligand, or was on Mo or a compound.", "That check is of clean faces. Among spectators only two values were checked, water's binding among O on Ru and CO's barrier to burning among O on Rh (with 0.44 of a layer, against the measured 0.5), and the mean absolute error was 0.18 eV (20% of the mean size) in rev-vdW-DF2, 0.33 (37%) in r²SCAN+rVV10, 0.18 (21%) in optB88-vdW and 0.27 (30%) in RPBE. These are too few for a pass.", "A lower arrangement may exist. A fragment that is no step's reactant has seldom had such a start.", "Of 161 random states and tops on covered faces, a search twice as long from another seed found one lower by over 0.1 eV for 29 (18%), by 1.12 eV at most, and only a higher one for 25. It found one for 1 of the 2 that had none.", "In 14 random cases with no spin in the narrower cells, VASP's r²SCAN+rVV10 gave the saddles' heights over their two ends within 0.008 eV of this program's on average (1.0% of their mean size), and 0.04 eV at worst."], "search": "The learned potential PET-MAD relaxed 73 starts, and then 64 changes to the lowest. Another learned potential relaxed the lowest again. DFT relaxed 3 of the proposed structures.", "reaction": "CH3CH2I(g) → CH3CH2I*", "its_energy_eV": {"covered": {"rev-vdW-DF2": -1.61, "r²SCAN+rVV10": -1.7, "optB88-vdW": -1.52, "RPBE": 0.74, "range": "2.44 eV, 175% of their mean size (0.18 eV without RPBE)", "signs": "differ, but only by RPBE's"}, "clean": {"rev-vdW-DF2": -1.43, "r²SCAN+rVV10": -1.64, "optB88-vdW": -1.4, "RPBE": -0.44}}, "rise_from_the_clean_face_eV": {"rev-vdW-DF2": -0.18, "r²SCAN+rVV10": -0.06, "optB88-vdW": -0.12, "RPBE": 1.18, "range": "1.36 eV, 353% of their mean size (0.12 eV without RPBE)", "signs": "differ, but only by RPBE's"}, "in_rev-vdW-DF2": {"bonded": "I to 2 Ru", "bonded_on_the_clean_face": "I to 3 Ru", "bonds_to_the_slab_Å": {"I8–Ru(s)": [2.69, 2.78]}, "own_bonds_Å": {"C1–H2": 1.1, "C1–H3": 1.1, "C1–H4": 1.1, "C1–C5": 1.5, "C5–H6": 1.1, "C5–H7": 1.1, "C5–I8": 2.28}, "bader_charge_e": 0.13, "bader_charges_e": {"C1": 0.03, "H2": -0.0, "H3": 0.01, "H4": 0.04, "C5": -0.14, "H6": 0.06, "H7": 0.02, "I8": 0.11}, "work_function_eV": {"the_layer_alone": 3.63, "with_it": 3.72}, "wavenumbers_cm-1": "50 64 71 88 106 127 215 243 373 697 901 923 1027 1128 1190 1350 1385 1425 1436 2918 2945 2980 3014 3035", "to_the_nearest_spectators_Å": ["H6–H(l) 2.45", "I8–H(l) 2.92", "I8–H(l) 3.10"], "structure_Å": "C1 0.00 0.00 4.29; H2 -0.68 -0.37 5.07; H3 0.84 0.52 4.79; H4 0.42 -0.86 3.74; C5 -0.68 0.96 3.35; H6 -0.05 1.31 2.52; H7 -1.20 1.80 3.83; I8 -2.37 -0.10 2.25; Ru(s) -1.70 -1.13 -0.15; Ru(s) -2.99 1.22 -0.12; H(l) 2.20 2.26 2.74; H(l) -4.36 2.03 2.44; H(l) -5.11 -1.53 2.49"}, "notes": ["Some of the clean face's values are from a cell of another width."], "run_times": ["a search for a fragment's layers with the learned potential PET-MAD (226 atoms): 8,138 s on 16 vCPUs (AMD EPYC).", "anneals by molecular dynamics, and relaxations with a learned potential, and not DFT (156 atoms): 108 s on one shared H100.", "relaxations with a learned potential, and not DFT, 2 runs (156 to 164 atoms): 3 to 4 s each on one shared H100.", "rev-vdW-DF2 relaxation of a slab in our DFT code, 7 runs (156 to 164 atoms): 301 to 1,219 s each on 16 vCPUs (AMD EPYC, Intel Xeon).", "a run of our DFT code that needed more memory (156 atoms): 382 s on 16 vCPUs (AMD EPYC).", "rev-vdW-DF2 single point on a slab in our DFT code, with a search for lower electronic states (156 atoms): 546 s on 32 vCPUs (AMD EPYC).", "a search for a fragment's poses with the learned potential PET-MAD (108 atoms): 499 s on 16 vCPUs (AMD EPYC).", "a search for a fragment's poses among spectators with the learned potential PET-MAD (164 atoms): 1,821 s on 16 vCPUs (Intel Xeon).", "rev-vdW-DF2 single point on a slab in our DFT code, with a search for lower electronic states, 3 runs (156 to 164 atoms): 96 to 3,314 s each on 16 vCPUs (AMD EPYC, Intel Xeon).", "r²SCAN+rVV10 single point on a slab in our DFT code, with a search for lower electronic states, 2 runs (156 to 164 atoms): 575 to 687 s each on 16 vCPUs (AMD EPYC, Intel Xeon).", "optB88-vdW single point on a slab in our DFT code, with a search for lower electronic states, 2 runs (156 to 164 atoms): 134 to 174 s each on 16 vCPUs (AMD EPYC).", "RPBE single point on a slab in our DFT code, with a search for lower electronic states, 2 runs (156 to 164 atoms): 93 to 143 s each on 16 vCPUs (AMD EPYC).", "rev-vdW-DF2 force constants of an adsorbate by finite differences in our DFT code, 2 runs (164 atoms): 2,070 to 2,581 s each on 16 vCPUs (Intel Xeon)."]}